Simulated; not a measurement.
{"material": "amorphous Ti₀.₉Ta₀.₁O₂.₀₅ on 3C-SiC", "family": "amorphous insulators on silicon, germanium and other cubic channels", "design": {"channel": "3C-SiC", "host": "Ti", "guest": "Ta", "share": 0.1, "nitrogen": 0}, "what": "one cell of amorphous Ti₀.₉Ta₀.₁O₂.₀₅", "formula": "Ta4Ti31O72", "method": "Quenched from the melt with the learned potential PET-MAD, which also gave the vibrations, and relaxed with its cell in r²SCAN (our DFT code). The gap with vibrations is from one snapshot, so its difference from the gap at rest is noisy. A gap is at Γ. It passes over one filled level for every 20 anions, and up to as many empty ones that are spread over fewer than ten atoms. The number of empty levels that are passed over is 0 in r²SCAN, 0 in HSE06, and in dielectric-dependent PBE0 0 at rest and 3 in the snapshot. So those four gaps may not all end on the same level. With no empty level passed over in each, and the same filled ones, the gaps would be 3.57, 4.79, 5.48 and 4.83 eV. Our DFT code is version 0.2.0, and VASP is version 6.6.1, in our patched build r10. PET-MAD gives forces in two ways, as the gradient of its energy and by a quicker direct prediction, which needn't agree with it. This cell was quenched with the gradient, and the glasses in the method's own check against measurements with the direct forces. The optical permittivity is from r²SCAN in VASP.", "check_against_measurements": {"summary": "This method failed its check, against internal photoemission from one group on 12 channels and photoemission from seven groups on silicon. Between channels, a change in the insulator's conduction edge over the channel's valence edge was 0.68 eV off (root mean square), where 0.5 was allowed and predicting no change gives 0.70. A change of insulator was 0.69 eV off for electrons, against 0.64, and 0.87 for holes, against 0.92. Without silica, both were about twice as far off as predicting no change. Against internal photoemission, the conduction edges of insulators other than silica lay 0.5 eV too low on silicon, on average, and 0.5 eV too high on germanium. Barriers for holes were 0.7 eV too high on average, and Al₂O₃'s and HfO₂'s on silicon 0.9 to 2.3 eV too high. Nine of the alloy channels weren't compared, SiGe among them. The channel's gap, which the barrier for electrons subtracts, is unchecked, as are the density, the permittivity and the bonds.", "properties": {}}, "caveats": ["By our own rule, a cell is partly crystallised if its cations' strongest Bragg peak is over half a perfect crystal's. Glassy ones have 0.15 to 0.4 of it, and some lie between.", "The hybrid's gaps of these glasses can miss those of real films by about 2 eV either way. Silica's is 9.9 eV against a measured 8.9 (Afanas'ev and Stesmans, 2000)."], "quench_ps": 14.4, "partly_crystallised": false, "density_g_cm3": 3.521, "optical_permittivity_zz": 4.127, "gap_ev": {"r2scan": 3.572, "hse06": 4.788, "dielectric_dependent_pbe0": 5.481, "dielectric_dependent_pbe0_with_vibrations": 5.18}, "cations": {"Ta": {"anions_around": 5.5, "median_bond_angstrom": 1.94}, "Ti": {"anions_around": 5.032, "median_bond_angstrom": 1.877}}, "largest_force_left_ev_angstrom": 0.043, "structure_from_learned_potential": {"lattice_angstrom": [[11.669, 0.0, 0.0], [0.0, 11.669, 0.0], [0.0, 0.0, 11.669]], "sites_fractional": [["O", 0.4116, 0.6107, 0.6017], ["Ti", 0.5555, 0.9707, 0.5017], ["O", 0.5751, 0.9084, 0.0218], ["O", 0.705, 0.2513, 0.5071], ["Ti", 0.002, 0.9074, 0.1837], ["Ti", 0.0541, 0.2925, 0.975], ["Ti", 0.8261, 0.4076, 0.2215], ["Ti", 0.6485, 0.2065, 0.1291], ["Ti", 0.8481, 0.6728, 0.2324], ["Ti", 0.4313, 0.9066, 0.7232], ["O", 0.783, 0.677, 0.3738], ["O", 0.98, 0.5166, 0.7632], ["O", 0.4517, 0.6345, 0.3813], ["O", 0.288, 0.8619, 0.3277], ["O", 0.8041, 0.542, 0.1378], ["O", 0.6833, 0.0165, 0.416], ["O", 0.1515, 0.6015, 0.9999], ["Ti", 0.6785, 0.4898, 0.0146], ["O", 0.918, 0.1848, 0.4437], ["O", 0.65, 0.5887, 0.527], ["O", 0.3523, 0.7672, 0.7637], ["O", 0.1041, 0.1962, 0.8341], ["O", 0.4897, 0.9966, 0.8302], ["Ti", 0.7791, 0.5344, 0.4459], ["O", 0.3201, 0.6729, 0.1774], ["O", 0.2677, 0.0805, 0.4253], ["O", 0.1475, 0.2805, 0.0928], ["O", 0.3506, 0.0614, 0.2186], ["O", 0.1431, 0.9589, 0.1404], ["O", 0.7645, 0.2029, 0.2687], ["O", 0.3828, 0.5339, 0.8445], ["O", 0.9081, 0.024, 0.2258], ["Ti", 0.0424, 0.5284, 0.9118], ["Ti", 0.2116, 0.9978, 0.2748], ["Ti", 0.4124, 0.4112, 0.9345], ["O", 0.9799, 0.7535, 0.2106], ["O", 0.5395, 0.8124, 0.6329], ["O", 0.7591, 0.5224, 0.8876], ["O", 0.9359, 0.921, 0.0231], ["Ti", 0.6553, 0.1648, 0.388], ["O", 0.081, 0.0565, 0.6232], ["Ti", 0.2413, 0.5548, 0.1156], ["O", 0.8392, 0.1624, 0.6804], ["O", 0.0997, 0.1515, 0.2841], ["O", 0.9261, 0.5278, 0.3188], ["O", 0.8632, 0.4318, 0.5453], ["O", 0.1395, 0.3998, 0.8828], ["Ti", 0.0765, 0.53, 0.3763], ["Ta", 0.2466, 0.0471, 0.5849], ["O", 0.107, 0.3752, 0.4023], ["O", 0.1963, 0.8609, 0.5633], ["Ti", 0.759, 0.0276, 0.7037], ["Ti", 0.0393, 0.4495, 0.639], ["O", 0.5637, 0.402, 0.9529], ["O", 0.4068, 0.984, 0.5821], ["Ti", 0.9275, 0.1635, 0.291], ["Ti", 0.8569, 0.0533, 0.9723], ["O", 0.5379, 0.17, 0.0257], ["Ti", 0.8079, 0.6605, 0.8366], ["O", 0.265, 0.1905, 0.649], ["O", 0.8269, 0.9215, 0.6154], ["Ti", 0.9104, 0.7934, 0.6126], ["Ti", 0.6365, 0.767, 0.0611], ["O", 0.2733, 0.9631, 0.7368], ["O", 0.7273, 0.4338, 0.3416], ["O", 0.9684, 0.4264, 0.0005], ["Ti", 0.1882, 0.8195, 0.7321], ["Ti", 0.2209, 0.3, 0.7632], ["O", 0.0778, 0.9229, 0.3403], ["O", 0.9872, 0.7691, 0.4824], ["Ta", 0.5256, 0.6884, 0.5212], ["O", 0.7291, 0.084, 0.0666], ["O", 0.6242, 0.0274, 0.6368], ["O", 0.0192, 0.8279, 0.721], ["Ti", 0.1309, 0.8016, 0.4289], ["Ti", 0.0036, 0.1355, 0.7263], ["O", 0.9371, 0.0119, 0.823], ["Ta", 0.1514, 0.3066, 0.2601], ["Ti", 0.8545, 0.2713, 0.5542], ["Ti", 0.5858, 0.0376, 0.95], ["O", 0.1455, 0.8492, 0.8894], ["O", 0.5954, 0.6136, 0.0484], ["O", 0.1671, 0.6622, 0.3716], ["O", 0.7193, 0.3491, 0.1067], ["Ti", 0.9986, 0.8524, 0.8846], ["O", 0.7592, 0.7729, 0.1509], ["O", 0.5148, 0.8328, 0.4215], ["Ti", 0.399, 0.1595, 0.3204], ["O", 0.5, 0.1148, 0.4413], ["O", 0.7181, 0.7576, 0.9094], ["O", 0.3486, 0.2971, 0.8467], ["O", 0.1746, 0.6602, 0.7251], ["Ta", 0.4093, 0.7558, 0.2831], ["O", 0.0512, 0.5543, 0.5286], ["O", 0.9511, 0.6959, 0.9047], ["O", 0.3421, 0.4477, 0.0682], ["O", 0.0033, 0.2878, 0.6495], ["O", 0.1514, 0.4796, 0.2222], ["O", 0.5259, 0.7863, 0.1873], ["O", 0.9319, 0.1831, 0.9866], ["Ti", 0.3211, 0.6121, 0.7291], ["O", 0.5478, 0.2054, 0.258], ["O", 0.3061, 0.2847, 0.2968], ["O", 0.9567, 0.3119, 0.2277], ["O", 0.8191, 0.6881, 0.6804], ["O", 0.7251, 0.035, 0.8613], ["O", 0.1991, 0.4276, 0.6735]]}, "structure_after_r2scan": {"lattice_angstrom": [[11.6, 0.186, -0.021], [0.186, 11.566, -0.229], [-0.021, -0.229, 11.817]], "sites_fractional": [["O", 0.4296, 0.6143, 0.6058], ["Ti", 0.5574, 0.9706, 0.5014], ["O", 0.5702, 0.9131, 0.0206], ["O", 0.6984, 0.2491, 0.51], ["Ti", 0.9998, 0.9003, 0.1825], ["Ti", 0.0555, 0.2913, 0.9723], ["Ti", 0.8208, 0.4048, 0.2242], ["Ti", 0.6458, 0.2083, 0.1354], ["Ti", 0.8409, 0.674, 0.234], ["Ti", 0.4365, 0.9237, 0.7202], ["O", 0.7778, 0.6824, 0.373], ["O", 0.9815, 0.5178, 0.7678], ["O", 0.4627, 0.6307, 0.3805], ["O", 0.2863, 0.8555, 0.3282], ["O", 0.7998, 0.5391, 0.1417], ["O", 0.6863, 0.013, 0.4192], ["O", 0.1508, 0.6023, 0.0079], ["Ti", 0.6815, 0.4881, 0.0109], ["O", 0.9185, 0.1799, 0.4457], ["O", 0.6636, 0.5943, 0.5306], ["O", 0.3697, 0.7857, 0.7715], ["O", 0.1055, 0.1962, 0.8315], ["O", 0.4895, 0.014, 0.8314], ["Ti", 0.79, 0.5366, 0.4448], ["O", 0.3234, 0.6584, 0.185], ["O", 0.2638, 0.0803, 0.4212], ["O", 0.1467, 0.2734, 0.0905], ["O", 0.3516, 0.0489, 0.2204], ["O", 0.1426, 0.9444, 0.1399], ["O", 0.7624, 0.2066, 0.2731], ["O", 0.3895, 0.5448, 0.8522], ["O", 0.9041, 0.0207, 0.2261], ["Ti", 0.0441, 0.5286, 0.917], ["Ti", 0.209, 0.9927, 0.2719], ["Ti", 0.4178, 0.4132, 0.9269], ["O", 0.9761, 0.7485, 0.2122], ["O", 0.5451, 0.8235, 0.6258], ["O", 0.7683, 0.5204, 0.8903], ["O", 0.9381, 0.9235, 0.0208], ["Ti", 0.653, 0.1613, 0.3899], ["O", 0.076, 0.0544, 0.6219], ["Ti", 0.2404, 0.5454, 0.1185], ["O", 0.834, 0.1567, 0.6803], ["O", 0.0985, 0.147, 0.2783], ["O", 0.9223, 0.5264, 0.321], ["O", 0.8615, 0.4255, 0.5457], ["O", 0.1433, 0.3992, 0.8861], ["Ti", 0.0729, 0.5299, 0.383], ["Ta", 0.2427, 0.0459, 0.5762], ["O", 0.1054, 0.3746, 0.4012], ["O", 0.1985, 0.8629, 0.56], ["Ti", 0.7501, 0.0285, 0.7066], ["Ti", 0.026, 0.4474, 0.6379], ["O", 0.5712, 0.3989, 0.9426], ["O", 0.4048, 0.9893, 0.5774], ["Ti", 0.9262, 0.1608, 0.2936], ["Ti", 0.8576, 0.0563, 0.9696], ["O", 0.5334, 0.1769, 0.0323], ["Ti", 0.8119, 0.6583, 0.838], ["O", 0.2595, 0.19, 0.6435], ["O", 0.8183, 0.9123, 0.6241], ["Ti", 0.9128, 0.7877, 0.6149], ["Ti", 0.6323, 0.7695, 0.0586], ["O", 0.2737, 0.9711, 0.732], ["O", 0.7266, 0.4361, 0.3466], ["O", 0.9702, 0.4289, 0.0017], ["Ti", 0.1943, 0.828, 0.7298], ["Ti", 0.2187, 0.3002, 0.7603], ["O", 0.0763, 0.922, 0.3374], ["O", 0.9848, 0.7768, 0.4801], ["Ta", 0.5342, 0.6905, 0.518], ["O", 0.7292, 0.086, 0.0677], ["O", 0.6149, 0.0359, 0.6399], ["O", 0.0253, 0.8259, 0.719], ["Ti", 0.1288, 0.8023, 0.4283], ["Ti", 0.9996, 0.1342, 0.728], ["O", 0.9397, 0.0106, 0.8252], ["Ta", 0.148, 0.3035, 0.2561], ["Ti", 0.8489, 0.2659, 0.5574], ["Ti", 0.5845, 0.0432, 0.9541], ["O", 0.1517, 0.8532, 0.8853], ["O", 0.5939, 0.6144, 0.0418], ["O", 0.1679, 0.6564, 0.3797], ["O", 0.7132, 0.3498, 0.11], ["Ti", 0.0029, 0.8537, 0.8823], ["O", 0.7537, 0.7752, 0.1505], ["O", 0.5159, 0.8332, 0.4185], ["Ti", 0.3973, 0.1532, 0.3198], ["O", 0.499, 0.114, 0.4408], ["O", 0.7174, 0.7581, 0.9092], ["O", 0.356, 0.3046, 0.8306], ["O", 0.1993, 0.6671, 0.7133], ["Ta", 0.4124, 0.7506, 0.2841], ["O", 0.0312, 0.5581, 0.5304], ["O", 0.9549, 0.6997, 0.9047], ["O", 0.3422, 0.4381, 0.0609], ["O", 0.9901, 0.2849, 0.6561], ["O", 0.148, 0.4745, 0.2219], ["O", 0.5189, 0.7879, 0.1826], ["O", 0.9299, 0.1879, 0.9829], ["Ti", 0.3482, 0.6329, 0.7371], ["O", 0.5453, 0.2, 0.2617], ["O", 0.3038, 0.2805, 0.2927], ["O", 0.9538, 0.3082, 0.2294], ["O", 0.827, 0.6836, 0.684], ["O", 0.724, 0.0377, 0.8633], ["O", 0.1812, 0.4169, 0.668]]}, "run_times": ["r²SCAN and HSE06 on the channel's crystal in our DFT code (8 atoms): 9 s on 16 vCPUs (AMD EPYC).", "melt and quench of the insulator on the channel with PET-MAD, 10 runs (223 atoms): 997 to 1,566 s each on 16 vCPUs (AMD EPYC).", "r²SCAN relaxation of the stack in our DFT code, 10 runs (223 atoms): 103 to 245 s each on 16 vCPUs (AMD EPYC, Intel Xeon).", "melt, quench and vibrations of the glass with PET-MAD, on its energy's gradient, 6 runs (107 atoms): 3,656 to 4,447 s each on 4 vCPUs (AMD EPYC).", "r²SCAN relaxation of the glass in our DFT code, 6 runs (107 atoms): 217 to 1,549 s each on 16 vCPUs (AMD EPYC, Intel Xeon).", "levels of the glass in our DFT code, once with HSE06 and twice with dielectric-dependent PBE0, 6 runs (107 atoms): 373 to 1,463 s each on 16 vCPUs (AMD EPYC, Intel Xeon)."]}